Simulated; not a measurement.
{"formula": "RbCdPuTe3", "space_group": "Cmcm", "property": "relaxed structure and formation energy", "method": {"name": "r²SCAN+rVV10", "program": "dft", "known_error": "On compounds of Pa to Cm in our tests, with or without rVV10, it missed over 50 measured formation enthalpies by 0.07 to 0.08 eV per atom and 147 volumes by 2.2% on average."}, "notes": ["A learned potential took the relaxation's first steps, and DFT finished it. No distortion of lower symmetry was looked for, except any that an order of spins or orbitals brings, so the crystal may be unstable against one.", "The values with spin–orbit coupling rest on a further run, with no atom moved and the spins started along c. All the others leave it out. With Pa to Cm we haven't tested the coupling's effect on the formation energy against measurement, and it can differ much between functionals and between programs.", "The hull is built from a list of measured and predicted phases of these elements, in the same method. Most of those were relaxed by a learned potential and then loosely by DFT, which in a few left the potential's cell as it was.", "In our tests the cohesive energies of Th to Cm missed by up to 1 eV per atom.", "The density takes Pu's mass number as 244.", "A label such as Te1 counts that element's sites, in the structure's order.", "The formation energy is relative to bcc Rb, hcp Cd, distorted δ-Pu (not its usual form, antiferromagnetic in r²SCAN+rVV10, unlike the real metal) and trigonal Te.", "Our list of phases has no other structure of this formula, so none was compared.", "A partly filled 5f shell has several states in r²SCAN, and a calculation can end in one that is up to 0.1 eV per atom above the lowest, with another gap and another ranking of the magnetic orders.", "The moments on plutonium are the spins alone, without the orbital moment, which opposes the spin and is usually as large or larger. The real moments on plutonium, and their order, may be quite different, or they may vanish. With five 5f electrons plutonium's real moment is about 1 μB at most, and with six it is zero, so a larger spin here doesn't mean a larger real moment.", "Plutonium has no stable isotope, so this crystal is radioactive.", "r²SCAN+rVV10 can choose the wrong magnetic order, or give one to a crystal that really has none."], "caution": "Some of these results are doubtful; see the notes after them.", "values": {"formation_energy_eV_per_atom": -1.158, "energy_above_hull_meV_per_atom": 0, "cohesive_energy_eV_per_atom": 3.39, "band_gap_eV": 0.44, "gap_is_direct": false, "least_direct_gap_eV": 0.76, "density_g_per_cm3": 6.33, "volume_Å3_per_atom": 36.05, "magnetic_order": "ferromagnetic", "kind_of_order_is_decided_in_this_method": false, "net_moment_μB_per_formula_unit": 5.0, "formation_energy_with_spin_orbit_eV_per_atom": -1.136, "band_gap_with_spin_orbit_eV": 0.41, "dimensions_of_bonding": 3, "is_polar": false, "nearest_neighbours_Å": {"Cd–Te": 2.79, "Pu–Te": 3.16, "Rb–Te": 3.65}, "neighbours": {"Rb": "8 Te (2 at 3.65, 4 at 3.77 and 2 at 4.06 Å) and 2 Cd at 4.06 Å", "Cd": "4 Te (2 at 2.79 and 2 at 2.88 Å) [CdTe₄ tetrahedron, angles 105 to 115°]", "Pu": "6 Te (4 at 3.16 and 2 at 3.19 Å) [PuTe₆ octahedron, angles 87 to 93°]", "Te1": "2 Cd at 2.88 Å (105° apart), 2 Pu at 3.19 Å and 2 Rb at 3.65 Å", "Te2": "1 Cd at 2.79 Å, 2 Pu at 3.16 Å and 3 Rb (2 at 3.77 and 1 at 4.06 Å)"}, "shortest_distances_of_other_pairs_Å": {"Cd–Pu": 3.8}, "lowest_mixture_of_other_formulas": [{"formula": "RbPuTe2", "space_group": "R-3m", "share_of_atoms": 0.667, "formation_energy_eV_per_atom": -1.453, "structure_is_by_analogy": true}, {"formula": "CdTe", "space_group": "F-43m", "share_of_atoms": 0.333, "formation_energy_eV_per_atom": -0.517, "structure_is_from": "the Materials Project"}], "energy_above_that_mixture_meV_per_atom": -16}, "structure": {"cell": {"a": 4.555, "b": 15.963, "c": 11.9}, "sites": [["Rb", "4c", 0, 0.249, 0.25], ["Cd", "4c", 0, 0.5383, 0.25], ["Pu", "4a", 0, 0, 0], ["Te", "4c", 0, 0.928, 0.25], ["Te", "8f", 0, 0.3681, 0.5517]], "relaxed_in": "r²SCAN+rVV10", "before_relaxation": {"source": "a calculated one from the Alexandria database", "space_group": "Cmcm", "cell": {"a": 4.597, "b": 16.524, "c": 11.916}, "sites": [["Rb", "4c", 0, 0.247, 0.25], ["Cd", "4c", 0, 0.5348, 0.25], ["Pu", "4a", 0, 0, 0], ["Te", "4c", 0, 0.9284, 0.25], ["Te", "8f", 0, 0.3738, 0.5501]]}}, "notes_on_the_results": {"notes": ["Another state ties with parallel spins, which are shown by convention.", "Through its 4 Te, Cd shares edges with 4 Pu, and corners with 2 Cd (Cd–Te–Cd 105°). Through its 6 Te, Pu shares edges with 4 Cd and 2 Pu, and corners with 2 Pu (Pu–Te–Pu 138°). That count leaves out Rb.", "The magnetic order is undecided, since the lowest states are too close to rank with confidence.", "The gap depends on the order: in r²SCAN+rVV10 and on the same k-points, another state, with opposed spins and no net moment, has a gap that is 0.08 eV wider.", "The band gap is indirect, from Γ to the zone-boundary point k = (0.5, 0.5, 0). Both edges of the gap belong to the majority spin. The least direct gap within one spin lies at the zone-boundary point k = (0.5, 0.5, 0). Here k is in the reciprocal axes of the conventional cell.", "Spin–orbit coupling changes the gap by at most a third, and on average narrows the direct gaps by under a third of the least one, so the bands are taken not to be inverted by it.", "In r²SCAN+rVV10, a gap as narrow as this crystal's is often half the real one, or less."]}, "run_times": {"relaxation_and_ground_state": ["The learned potential PET-OMat, first guess at the structure, which DFT may not use (12 atoms): 9 s on 4 vCPUs (Intel Xeon).", "r²SCAN+rVV10 single point, 3 runs (12 atoms, spin-polarised): from 1.7 min (48 k-points, light settings) to 2.1 min (24 k-points) on 4 vCPUs (Intel Xeon), summing to 5.7 min.", "r²SCAN+rVV10 single point, 11 runs (spin-polarised): from 27 s (24 atoms, 24 k-points, light settings) to 3.2 min (48 atoms, 36 k-points, light settings) on 16 vCPUs, summing to 11 min.", "r²SCAN+rVV10 relaxation, 3 runs (spin-polarised): from 1.7 min (12 atoms, 96 k-points, 2 steps) to 7.7 min (24 atoms, 48 k-points, 2 steps) on 16 vCPUs (Intel Xeon), summing to 14 min.", "r²SCAN+rVV10 single point with band energies, 3 runs (12 atoms, spin-polarised): from 29 s (48 k-points, bands at 12 k-points) to 2.0 min (96 k-points, bands at 82 k-points) on 16 vCPUs, summing to 3.9 min.", "r²SCAN+rVV10+SOC single point with band energies, 2 runs (12 atoms, 48 k-points): 4.9 min (bands at 12 k-points) and 8.2 min (with a search for the band edges over many further k-points) on 16 vCPUs (AMD EPYC).", "Together these used 12 vCPU-hours."]}}